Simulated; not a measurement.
{"formula": "CsCoScCl6", "space_group": "C2", "property": "band gap", "method": {"name": "HSE06, without phonons or spin–orbit coupling", "program": "dft", "known_error": "In our tests on 44 magnetic insulators of 3d metals, HSE06 missed the measured gap, mostly an edge of absorption, by 0.7 eV on average, and was usually too wide."}, "notes": ["The least direct gap is taken within one spin.", "Excitations within a partly filled d shell can absorb light far below this gap.", "Coordinates of k are in the reciprocal axes of the conventional cell.", "The remaining notes are on the crystal's structure and ground state.", "The crystal's structure is within 0.1 Å of space group P312.", "r²SCAN+U+rVV10 can choose the wrong magnetic order, or give one to a crystal that really has none.", "With a U, an order of the d orbitals can distort a crystal far more than it really does."], "caution": "The crystal's structure or ground state is in some doubt; see the notes after the results.", "structure": {"cell": {"a": 6.375, "b": 11.08, "c": 7.79, "beta": 90.03}, "sites": [["Cs", "2a", 0, 0, 0], ["Co", "2b", 0, 0.6668, 0.5], ["Sc", "2b", 0, 0.334, 0.5], ["Cl", "4c", 0.1259, 0.5024, 0.6845], ["Cl", "4c", 0.1795, 0.8156, 0.6806], ["Cl", "4c", 0.1864, 0.1835, 0.682]], "relaxed_in": "r²SCAN+U+rVV10 (U = 2.3 eV on Co)", "starting_structure": "a calculated one from the Alexandria database"}, "values": {"band_gap_eV": 4.48, "gap_type": "between opposite spins", "valence_top_at": "Γ", "conduction_bottom_at": "zone-boundary point k = (0, 1, 0)", "least_direct_gap_eV": 4.6, "least_direct_gap_at": "Γ", "sizes_of_the_largest_moments_within_atomic_spheres_μB": {"Co": 2.69}}, "ground_state": {"method": "r²SCAN+U+rVV10", "program": "dft", "energy_above_hull_meV_per_atom": 45, "band_gap_eV": 3.4, "magnetic_order": "ferromagnetic", "kind_of_order_is_decided_in_this_method": false}, "notes_on_the_results": {"notes": ["The valence top is in the majority spin, and the conduction bottom in the other.", "The remaining notes are on the crystal's structure and ground state.", "The crystal's relaxation began in space group P312 with 9 atoms in the primitive cell, and didn't keep that symmetry.", "The magnetic order is undecided, since the lowest states are too close to rank with confidence."]}, "run_times": {"this_property": ["HSE06 single point with band energies (9 atoms, 3×3×3 k-mesh, bands at 6 k-points, spin-polarised): 47 s on 16 vCPUs (Intel Xeon)."]}}